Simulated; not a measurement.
{"formula": "In4IBr3", "space_group": "Cmmm", "property": "electric field gradients and quadrupole couplings", "method": {"name": "r²SCAN+rVV10", "program": "dft", "known_error": "In our tests on 74 crystals, 83 quadrupole couplings of various elements lay typically 10% from the measured ones, and within 25% four times in five, though small ones can be far off."}, "notes": ["The gradients are for atoms at rest. Vzz is the tensor's principal value of largest size. A coupling is the size of eQVzz/h, for the isotope's tabulated quadrupole moment Q (Stone, IAEA, INDC(NDS)-0833, 2021). A site's number counts its element's sites in the structure's order.", "Spin–orbit coupling is left out, which can move the gradients at and beside In and I. In our tests it moved some heavy elements' by next to nothing, and Bi's in Bi₂Se₃ by over half."], "caution": "The crystal's structure or ground state is in some doubt; see the notes after the results.", "structure": {"cell": {"a": 9.317, "b": 13.277, "c": 4.724}, "sites": [["In", "4g", 0.2374, 0, 0], ["In", "4j", 0, 0.244, 0.5], ["I", "2c", 0.5, 0, 0.5], ["Br", "2d", 0, 0, 0.5], ["Br", "4e", 0.25, 0.25, 0]], "relaxed_in": "r²SCAN+rVV10", "starting_structure": "a calculated one from the Alexandria database"}, "values": {"sites": {"In1": {"Vzz_1e21_V_per_m2": 1.99, "asymmetry": 0.07, "isotope": "115In", "quadrupole_coupling_size_MHz": 37.1, "highest_NQR_line_MHz": 6.17}, "In2": {"Vzz_1e21_V_per_m2": -1.88, "asymmetry": 0.11, "isotope": "115In", "quadrupole_coupling_size_MHz": 35.1, "highest_NQR_line_MHz": 5.85}, "I": {"Vzz_1e21_V_per_m2": 1.21, "asymmetry": 0.64, "isotope": "127I", "quadrupole_coupling_size_MHz": 20.1, "highest_NQR_line_MHz": 5.65}, "Br1": {"Vzz_1e21_V_per_m2": 1.01, "asymmetry": 0.65, "Vzz_axis": "along c", "isotope": "79Br", "quadrupole_coupling_size_MHz": 7.52, "highest_NQR_line_MHz": 4.02}, "Br2": {"Vzz_1e21_V_per_m2": -1.19, "asymmetry": 0.71, "Vzz_axis": "at 52° to its shortest bond (to In)", "isotope": "79Br", "quadrupole_coupling_size_MHz": 8.91, "highest_NQR_line_MHz": 4.81}}}, "ground_state": {"method": "r²SCAN+rVV10", "program": "dft", "energy_above_hull_meV_per_atom": 77, "magnetic_order": "none"}, "notes_on_the_results": {"notes": ["By Löwdin's projections, Br1's p orbital along the axis of Vzz holds 1.76 electrons, and the two across it 1.77 each on average; Br2's p orbital along the axis of Vzz holds 1.79 electrons, and the two across it 1.78 each on average. These counts move charge from anions to cations, so they compare only between sites with like neighbours, and to about 0.03 electron. In our tests an imbalance of under 0.2 electron followed the gradient poorly.", "The remaining notes are on the crystal's structure and ground state.", "At its size, the gap in r²SCAN+rVV10 is typically 20 to 40% too narrow, by our tests, and can be under half the real one."]}, "run_times": {"this_property": ["r²SCAN+rVV10 single point with electric field gradients (8 atoms, 120 k-points): 27 s on 4 vCPUs (Intel Xeon).", "r²SCAN+rVV10 single point (8 atoms, 120 k-points): 30 s on 4 vCPUs (Intel Xeon).", "Together these used 3.8 vCPU-minutes."]}}